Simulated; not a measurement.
{"material": "amorphous Sb₃₇S₃₅Se₂₈", "family": "infrared chalcogenide glasses", "design": {"base": "Se", "second": "S", "second_percent": 35, "third": "Sb", "third_percent": 37, "fourth": null, "fourth_percent": 0}, "nominal_atomic_percent": {"S": 35.0, "Sb": 37.0, "Se": 28.0}, "method": "One cell of this glass. A learned potential (a NEP) made a melt of about 100 atoms at 1400 K. The DFT code then cooled it on r²SCAN+rVV10's own forces, from 1200 to 300 K at 14 K/ps under 0.3 GPa, at Γ, with large-core PAW datasets, a cutoff of 300 eV, a smearing of 0.15 eV, steps of 7 fs and a loose convergence of the electrons. It then relaxed the atoms and the volume at 0 K, with its usual datasets. One cell's values scatter about the glass's. The load was chosen to bring six trial glasses near their measured densities when a learned potential cooled them. So fast a quench leaves more disorder than a real glass has, and the composition may really crystallise or unmix. The DFT code calculated the cells in r²SCAN+rVV10 at Γ, without spin. A cell counts as relaxed if no force is over 0.15 eV/Å. A learned potential proposes how the ions follow a strain or a field, and directions in which it slides are pinned. That can leave one cell's modulus a fifth too high. The moduli are Voigt's averages, an upper bound. Neighbours are counted within 0.4 Å of the sum of their covalent radii but not across four-membered rings, and their means are over the atoms. The mean bond length averages each kind of bond's median. The formation energy is from the elements' crystals, in the same build and at the same cutoff but on their own k-meshes, with no correction. The electrons' responses are plain r²SCAN's. ε∞ and the Born charges are by perturbation theory, on a shifted 2×2×2 mesh. The spectrum is the DFT code's, of independent electrons on a 2×2×2 mesh, with the empty bands raised by HSE06's shift. Tauc's line is fitted where α is 100,000 to 400,000 per cm. The index is at 1550 nm, from that spectrum alone. The index leaves out the defects' absorption, below the Tauc gap or under 0.25 eV in r²SCAN. From that cut up to the foot of the range of Tauc's fit, or to 0.2 eV above the cut if that is higher, ε₂ is capped by a curve of Tauc's form, (1 − cut/E)², which is scaled to meet the spectrum there, so that ε₂ falls to zero with no step. That shape is a choice. The cut, and the share of ε₂ that the cap keeps, are the whole glass's. A nearly gapless cell's index can be a fifth from the others'.", "check_against_measurements": "None of these values has been checked against measurements.", "atoms_in_the_cell": {"S": 34, "Sb": 36, "Se": 27}, "density_g_per_cm3": 4.463, "youngs_modulus_gpa": null, "mean_coordination": 2.412, "mean_bond_length_angstrom": 2.526, "formation_energy_ev_per_atom": -0.183, "static_dielectric_constant": 18.443, "refractive_index": 2.874, "tauc_gap_ev": 1.651, "bulk_modulus_gpa": null, "shear_modulus_gpa": null, "electronic_dielectric_constant": 8.432, "hse06_gap_between_levels_at_gamma_ev": 1.821, "failures": [], "structure_relaxed_by_dft": {"cubic_cell_side_angstrom": 14.144, "positions_angstrom": {"S": [[12.184, 10.964, 10.111], [11.575, 9.815, 4.469], [2.214, 3.087, 3.342], [12.237, 0.784, 9.423], [2.162, 6.475, 11.271], [10.748, 11.942, 1.456], [2.644, 7.469, 7.462], [10.458, 13.864, 6.592], [5.344, 7.308, 9.635], [10.961, 3.378, 7.315], [11.03, 9.639, 13.395], [8.918, 4.206, 3.702], [0.892, 10.907, 8.298], [1.129, 9.89, 12.268], [10.005, 3.217, 10.81], [4.408, 8.895, 4.52], [0.222, 11.545, 1.08], [4.805, 1.314, 12.381], [2.101, 2.903, 10.49], [5.227, 5.713, 2.746], [13.796, 7.714, 8.951], [5.797, 2.065, 3.394], [11.194, 7.265, 6.838], [8.735, 11.434, 11.539], [6.535, 5.937, 13.462], [4.659, 0.811, 8.816], [3.411, 12.158, 13.714], [1.483, 1.249, 0.161], [12.927, 12.877, 3.98], [9.103, 0.563, 2.972], [4.636, 8.938, 12.214], [11.821, 6.594, 3.353], [9.15, 7.67, 1.519], [1.892, 12.563, 7.551]], "Sb": [[3.554, 10.856, 6.928], [10.357, 2.261, 4.247], [10.492, 12.132, 3.893], [11.124, 11.727, 12.168], [1.048, 12.248, 13.018], [13.631, 7.785, 6.513], [10.472, 10.173, 8.525], [10.254, 5.024, 9.012], [7.825, 8.023, 13.588], [3.091, 0.655, 10.541], [10.547, 5.651, 0.899], [5.14, 12.502, 3.347], [3.043, 9.67, 13.904], [6.66, 9.536, 9.588], [6.44, 3.066, 8.658], [9.119, 0.637, 0.435], [7.705, 3.124, 11.835], [4.878, 6.621, 7.235], [2.216, 5.198, 4.593], [3.738, 1.708, 4.735], [1.033, 5.664, 9.238], [14.04, 2.577, 11.534], [7.677, 11.542, 6.181], [4.444, 6.413, 0.529], [10.133, 7.83, 4.717], [6.236, 13.361, 12.241], [10.015, 1.429, 8.483], [12.562, 8.575, 2.004], [3.824, 1.882, 0.636], [12.756, 13.655, 7.407], [6.826, 3.75, 4.906], [3.087, 8.502, 10.235], [12.801, 13.363, 1.613], [11.609, 7.873, 11.774], [0.487, 3.564, 0.032], [6.395, 7.872, 3.344]], "Se": [[14.004, 1.138, 5.67], [5.954, 9.169, 1.175], [13.565, 10.442, 6.626], [0.766, 2.86, 6.994], [4.642, 11.208, 9.251], [3.464, 4.168, 13.599], [5.289, 12.761, 5.998], [7.776, 10.747, 3.783], [7.815, 5.33, 8.093], [13.076, 4.789, 10.631], [3.43, 10.499, 3.381], [4.245, 4.146, 7.8], [0.9, 8.431, 2.849], [7.362, 1.782, 6.547], [8.265, 0.626, 11.43], [12.856, 6.688, 0.069], [9.563, 8.28, 9.97], [7.183, 9.156, 7.048], [2.911, 13.905, 3.269], [1.306, 6.165, 2.363], [12.47, 2.719, 2.758], [8.72, 12.039, 9.414], [14.045, 4.714, 5.82], [6.938, 13.297, 0.561], [12.045, 2.753, 0.412], [8.033, 3.009, 0.29], [9.724, 6.169, 12.498]]}}, "notes_on_the_results": {"why_null": "Values of youngs_modulus_gpa, bulk_modulus_gpa and shear_modulus_gpa that aren't known to be sound are left out."}, "run_times": ["melt and quench on a learned NEP in LAMMPS, and an anneal on PET-MAD-S 1.6, of which only 4 hot melts are used here, 6 runs (97 to 103 atoms): 1,024 to 1,798 s each on 4 vCPUs (AMD EPYC).", "r²SCAN+rVV10 dynamics in the DFT code, for one of a quench's four stages, 16 runs (97 to 103 atoms): 230 to 392 s each on one H100.", "r²SCAN+rVV10 relaxation, 4 runs (97 to 103 atoms): 136 to 338 s each on 8 vCPUs (AMD EPYC, Intel Xeon).", "r²SCAN optical spectrum and HSE06 levels in the DFT code, 4 runs (97 to 103 atoms): 105 to 320 s each on 16 vCPUs (AMD EPYC, Intel Xeon).", "r²SCAN+rVV10 elastic constants in the DFT code, with the ions' moves proposed by the learned potential PET-MAD-S 1.6, 4 runs (97 to 103 atoms): 185 to 321 s each on 16 vCPUs (AMD EPYC, Intel Xeon).", "r²SCAN response to a field in the DFT code, 4 runs (97 to 103 atoms): 20 to 23 s each on one H100.", "r²SCAN+rVV10 force constants in the DFT code, along moves proposed by the learned potential PET-MAD-S 1.6, 4 runs (97 to 103 atoms): 155 to 244 s each on 16 vCPUs (AMD EPYC, Intel Xeon)."]}